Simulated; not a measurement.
{"formula": "C9H20Br4ClN", "space_group": "I-4", "property": "Bader charges", "method": {"name": "r²SCAN+rVV10, with Bader's analysis of the density", "program": "our DFT code", "known_error": "In our tests on over 100 crystals, our DFT code's and VASP's mean charges of an element differed by 0.01 e in the median, and by about 0.3 e at most, in perchlorates, where our DFT code's match a calculation with all the electrons."}, "notes": ["Sites are numbered by element in the order of the structure's list, and are given only where an element's atoms differ by 0.05 e or more.", "A Bader charge is not an oxidation state: in a salt it's usually smaller, and in an alloy it also counts how the atoms share the space.", "Our own script averages the atoms' charges, and gives any maximum of the density on a bond between two like atoms of a non-metal or metalloid to those atoms.", "The remaining notes are on the crystal's structure and ground state.", "In a crystal of molecules, the gap in r²SCAN+rVV10 was typically 35 to 45% narrower than by G₀W₀ in our tests."], "values": {"mean_charges_e": {"C": 0.09, "H": 0.05, "N": -1.0, "Br": -0.01, "Cl": -0.66}, "charges_of_unlike_sites_e": {"C1": -0.1, "C2": -0.03, "C3": 0.25, "H1": 0.07, "H2": 0.02, "H3": 0.03, "H4": 0.04, "H5": 0.06}, "mean_basin_volumes_Å3": {"C": 8.7, "H": 6.3, "N": 7.2, "Br": 33.0, "Cl": 32.4}}, "structure": {"cell": {"a": 7.938, "c": 12.092}, "sites": [["C", "2a", 0, 0, 0], ["C", "8g", 0.0189, 0.2258, 0.6504], ["C", "8g", 0.1111, 0.1121, 0.5703], ["H", "8g", 0.0297, 0.8008, 0.3864], ["H", "8g", 0.0575, 0.6792, 0.6088], ["H", "8g", 0.0595, 0.8436, 0.7088], ["H", "8g", 0.115, 0.2915, 0.6984], ["H", "8g", 0.183, 0.1878, 0.5122], ["N", "2b", 0, 0, 0.5], ["Br", "8g", 0.0127, 0.7991, 0.0947], ["Cl", "2c", 0, 0.5, 0.25]], "relaxed_in": "r²SCAN+rVV10", "starting_structure": "a measured one from the Crystallography Open Database"}, "ground_state": {"method": "r²SCAN+rVV10", "program": "our DFT code", "energy_above_hull_meV_per_atom": 121, "magnetic_order": "none"}, "run_times": {"this_property": ["Our DFT code, r²SCAN+rVV10 single point with Bader charges (35 atoms, 5×5×5 k-mesh): 14 s on 16 vCPUs (AMD EPYC)."]}}